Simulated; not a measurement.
{"subject": "Diffusion of As along the Σ3 (111)[1-10] symmetric tilt boundary of Cu (fcc)", "series": ["Solutes and the host's own atoms diffusing along the Σ3 (111)[1-10] symmetric tilt boundary of Cu (fcc), in which the moving element changes", "Diffusion of As along grain boundaries of Cu (fcc), in which the boundary changes", "Diffusion of As along the Σ3 (111)[1-10] symmetric tilt boundary of metals, in which the host changes"], "method": "Plane-wave PAW r²SCAN, at a cutoff of 450 eV, with no spin–orbit coupling, zero-point energy, tunnelling or entropy. The periodic cell has 144 sites and one defect, 8.8 Å from its images. Its size is fixed, as are the atoms at its second boundary, 12.4 Å away. The perfect crystal's cell has 108 sites, and meshes that are about as dense. A learned potential proposed the defect's forms and the hops between them, some of several atoms at once, within about 4.5 Å of the boundary. An optimiser of ours then relaxed on r²SCAN's forces the forms that might be lowest, and the forms and saddles of the lowest routes, aiming at 0.03 eV/Å, on 6 k-points and with a Gaussian smearing of 0.25 eV. Those runs had no spin. Hops in which atoms pass from site to site in a ring round the cell were left out. Each relaxed hop was traced from end to end, in steps that move no atom by more than about 1 Å, so a short one may have no points but its ends and its top. No frequencies were calculated. Each energy is a single point on 35 k-points, with a search for lower electronic states, extrapolated from a smearing of 0.15 eV. There the program solves a few k-points and interpolates to the rest, and the search's trials take a coarser mesh. The other methods are such single points on r²SCAN's deciding structures, on 35 k-points, scaled to their own volume of Cu: PBEsol (360 eV, lengths × 0.9964) and RPBE (360 eV, lengths × 1.0269). Lengths, charges and moments are r²SCAN's. A route is a chain of hops that carries As on without end, at least partly along the named direction, and its migration barrier is its highest point over that defect's lowest form. A guest and its vacancy or extra atom travel together, within about half the cell's width, so routes on which they part are left out. Each activation energy counts from the lowest state in its own cell, so where the boundary binds the mover it can have a higher one than the crystal and still carry more. An activation energy adds the cost of forming that defect from the lowest state of As in the same cell, with the host's atoms taken from or given to the perfect crystal.", "known_errors": "In random cases without a gap, a second search, twice as hard and on another potential, changed the easiest direction's value by 0.03 eV on average (2% of the mean value), and by over 0.1 eV in 4 of 32, and the other direction's by 0.02 eV on average (1% of the mean value), and by over 0.1 eV in 3 of 32. In tests, mostly of metals' grain boundaries, a new search in a cell of about twice the area changed the easiest direction's value by 0.15 eV on average (8% of the mean value), and by over 0.1 eV in 7 of 12, and the other direction's by 0.13 eV on average (6% of the mean value), and by over 0.1 eV in 3 of 11. One ordered boundary or interface at 0 K isn't a real one, which is more disordered and has many routes.", "lab_check": "This sort missed its lab check, of activation energies in metals. Differences between guests in one metal were off by 0.41 eV, or 148% of their measured size. Differences between metals' self-diffusion were off by 0.50 eV, or 54% of their measured size. Most guests' measurements are of the triple product, which includes segregation, and were compared with the route's top over the guest in the perfect crystal. The median of three of our higher-energy boundaries stood for a polycrystal. Each was taken in its easiest direction, though a real polycrystal needs the harder ones too.", "clean_boundary": {"method": "r²SCAN", "crystal": "fcc", "sigma": 3, "disorientation_deg": 60.0, "energy_J_m2": 0.024, "excess_volume_A": -0.0, "work_of_separation_J_m2": 3.15, "roomiest_hole_radius_A": 1.79, "roomiest_hole_radius_in_the_bulk_A": 1.79, "repeat_in_coincidence_cells": 1, "found_by": "A search of 3,379 trials on interatomic potentials, ranked by the learned PET-MAD, varied the grains' slide, the boundary's number of atoms and its repeat, at the crystal's composition. r²SCAN relaxed the lowest candidates, and this is the lowest of those that ended soundly, or the simplest that ties with it."}, "in_the_perfect_crystal": [{"defect": "As on a site", "searched": {"PET-MAD": {"starts": 5, "forms": 1}, "r²SCAN": {"forms": 1}}, "forms": [{"form": "A", "As": {"neighbours_A": {"Cu": [2.56, 2.57, 2.57, 2.57, 2.57, 2.57, 2.57, 2.57, 2.57, 2.57, 2.57, 2.57]}, "next_atom_beyond_those_A": 3.6, "Voronoi_volume_A3": 12.0, "from_the_nearest_Cu_site_A": 0.0, "Bader_charge_e": -0.37}, "over_the_lowest_form_eV": {"r²SCAN": 0.0}}], "lowest_form_over_the_lowest_state_of_As_here_eV": {"r²SCAN": 0.0, "PBEsol": 0.0, "RPBE": 0.0}}, {"defect": "As in place of Cu, with one Cu vacancy", "searched": {"PET-MAD": {"starts": 20, "forms": 5, "paths": 10}, "r²SCAN": {"forms": 1, "paths": 2, "further_tops_looked_at": 1}}, "forms": [{"form": "A", "As": {"neighbours_A": {"Cu": [2.51, 2.51, 2.51, 2.51, 2.56, 2.56, 2.6, 2.6, 2.6, 2.6, 2.61]}, "next_atom_beyond_those_A": 3.53, "Voronoi_volume_A3": 12.9, "from_the_nearest_Cu_site_A": 0.09, "Bader_charge_e": -0.37}, "emptiest_Cu_site_before_it_was_emptied": {"neighbours_A": {"Cu": [2.53, 2.53, 2.53, 2.53, 2.53, 2.53, 2.53, 2.53, 2.53, 2.53, 2.53, 2.53]}, "next_atom_beyond_those_A": 3.58, "Voronoi_volume_A3": 11.4}, "nearest_atom_to_that_site_now_A": 2.44, "As_to_that_A": 2.44, "over_the_lowest_form_eV": {"r²SCAN": 0.0}}], "lowest_form_over_the_lowest_state_of_As_here_eV": {"r²SCAN": 0.84, "PBEsol": 0.96, "RPBE": 0.75}, "main_hops": [{"hop": 1, "between_forms": ["A", "A"], "atoms_that_move_A": [["As", 2.36]], "As_at_the_top": {"neighbours_A": {"Cu": [2.33, 2.33, 2.34, 2.34, 2.77, 2.77, 2.77, 2.78]}, "next_atom_beyond_those_A": 3.34, "Voronoi_volume_A3": 14.7, "Bader_charge_e": -0.25}, "top_over_its_two_ends_eV": {"r²SCAN": [0.58, 0.58]}, "top_over_the_lowest_form_eV": {"r²SCAN": 0.58}}, {"hop": 2, "between_forms": ["A", "A"], "atoms_that_move_A": [["Cu", 2.52]], "Cu_at_the_top": {"neighbours_A": {"Cu": [2.32, 2.35, 2.36, 2.69, 2.7, 2.79, 2.79], "As": [2.33]}, "next_atom_beyond_those_A": 3.29, "Voronoi_volume_A3": 14.6, "Bader_charge_e": 0.12}, "top_over_its_two_ends_eV": {"r²SCAN": [0.8, 0.8]}, "top_over_the_lowest_form_eV": {"r²SCAN": 0.8}}], "lowest_route_in_any_direction": {"hops_in_a_repeat": 4, "repeat_A": 2.53, "highest_hop": 2, "migration_barrier_eV": {"r²SCAN": 0.8, "PBEsol": 0.82, "RPBE": 0.68}}}, {"defect": "As as an interstitial, or on a site beside an interstitial Cu atom", "not_calculated": "The learned potential put this defect's forms, and any routes that it found, over 1 eV above another's."}], "at_the_boundary": [{"defect": "As on a site", "searched": {"PET-MAD": {"starts": 15, "forms": 3}, "r²SCAN": {"forms": 3}}, "forms": [{"form": "A", "As": {"height_A": 0.0, "neighbours_A": {"Cu": [2.56, 2.56, 2.56, 2.56, 2.56, 2.56, 2.56, 2.56, 2.57, 2.57, 2.57, 2.57]}, "next_atom_beyond_those_A": 3.6, "Voronoi_volume_A3": 11.9, "from_the_nearest_Cu_site_A": 0.01, "Bader_charge_e": -0.38}, "over_the_lowest_form_eV": {"r²SCAN": 0.0}}, {"form": "B", "As": {"height_A": 2.05, "neighbours_A": {"Cu": [2.56, 2.56, 2.56, 2.56, 2.56, 2.56, 2.57, 2.57, 2.57, 2.57, 2.57, 2.58]}, "next_atom_beyond_those_A": 3.59, "Voronoi_volume_A3": 11.9, "from_the_nearest_Cu_site_A": 0.02, "Bader_charge_e": -0.37}, "over_the_lowest_form_eV": {"r²SCAN": 0.02}}, {"form": "C", "As": {"height_A": 4.12, "neighbours_A": {"Cu": [2.56, 2.56, 2.56, 2.56, 2.56, 2.56, 2.56, 2.57, 2.57, 2.57, 2.57, 2.57]}, "next_atom_beyond_those_A": 3.59, "Voronoi_volume_A3": 11.9, "from_the_nearest_Cu_site_A": 0.01, "Bader_charge_e": -0.37}, "over_the_lowest_form_eV": {"r²SCAN": 0.08}}], "lowest_form_over_the_lowest_state_of_As_here_eV": {"r²SCAN": 0.0, "PBEsol": 0.0, "RPBE": 0.0}}, {"defect": "As in place of Cu, with one Cu vacancy", "searched": {"PET-MAD": {"starts": 59, "forms": 27, "paths": 82}, "r²SCAN": {"forms": 7, "paths": 3, "further_tops_looked_at": 9}}, "forms": [{"form": "A", "As": {"height_A": 0.0, "neighbours_A": {"Cu": [2.51, 2.51, 2.51, 2.52, 2.56, 2.56, 2.59, 2.59, 2.6, 2.6, 2.61]}, "next_atom_beyond_those_A": 3.54, "Voronoi_volume_A3": 12.8, "from_the_nearest_Cu_site_A": 0.07, "Bader_charge_e": -0.38}, "emptiest_Cu_site_before_it_was_emptied": {"height_A": 0.0, "neighbours_A": {"Cu": [2.53, 2.53, 2.53, 2.53, 2.53, 2.53, 2.53, 2.53, 2.53, 2.53, 2.53, 2.53]}, "next_atom_beyond_those_A": 3.58, "Voronoi_volume_A3": 11.4}, "nearest_atom_to_that_site_now_A": 2.46, "As_to_that_A": 2.46, "over_the_lowest_form_eV": {"r²SCAN": 0.0}}, {"form": "B", "As": {"height_A": 2.13, "neighbours_A": {"Cu": [2.5, 2.51, 2.52, 2.52, 2.56, 2.56, 2.6, 2.6, 2.6, 2.6, 2.6]}, "next_atom_beyond_those_A": 3.53, "Voronoi_volume_A3": 12.8, "from_the_nearest_Cu_site_A": 0.09, "Bader_charge_e": -0.37}, "emptiest_Cu_site_before_it_was_emptied": {"height_A": 4.13, "neighbours_A": {"Cu": [2.53, 2.53, 2.53, 2.53, 2.53, 2.53, 2.53, 2.53, 2.53, 2.53, 2.53, 2.53]}, "next_atom_beyond_those_A": 3.57, "Voronoi_volume_A3": 11.4}, "nearest_atom_to_that_site_now_A": 2.44, "As_to_that_A": 2.44, "over_the_lowest_form_eV": {"r²SCAN": 0.0}}, {"form": "C", "As": {"height_A": 1.98, "neighbours_A": {"Cu": [2.5, 2.51, 2.51, 2.51, 2.56, 2.56, 2.59, 2.6, 2.61, 2.61, 2.61]}, "next_atom_beyond_those_A": 3.52, "Voronoi_volume_A3": 12.8, "from_the_nearest_Cu_site_A": 0.1, "Bader_charge_e": -0.37}, "emptiest_Cu_site_before_it_was_emptied": {"height_A": 0.0, "neighbours_A": {"Cu": [2.53, 2.53, 2.53, 2.53, 2.53, 2.53, 2.53, 2.53, 2.53, 2.53, 2.53, 2.53]}, "next_atom_beyond_those_A": 3.58, "Voronoi_volume_A3": 11.4}, "nearest_atom_to_that_site_now_A": 2.43, "As_to_that_A": 2.43, "over_the_lowest_form_eV": {"r²SCAN": 0.03}}, {"form": "D", "As": {"height_A": 2.06, "neighbours_A": {"Cu": [2.51, 2.51, 2.51, 2.51, 2.56, 2.57, 2.59, 2.59, 2.6, 2.6, 2.61]}, "next_atom_beyond_those_A": 3.53, "Voronoi_volume_A3": 12.8, "from_the_nearest_Cu_site_A": 0.07, "Bader_charge_e": -0.37}, "emptiest_Cu_site_before_it_was_emptied": {"height_A": 2.07, "neighbours_A": {"Cu": [2.53, 2.53, 2.53, 2.53, 2.53, 2.53, 2.53, 2.53, 2.53, 2.53, 2.53, 2.53]}, "next_atom_beyond_those_A": 3.57, "Voronoi_volume_A3": 11.4}, "nearest_atom_to_that_site_now_A": 2.46, "As_to_that_A": 2.46, "over_the_lowest_form_eV": {"r²SCAN": 0.03}}], "lowest_form_over_the_lowest_state_of_As_here_eV": {"r²SCAN": 0.84, "PBEsol": 0.96, "RPBE": 0.74}, "main_hops": [{"hop": 1, "between_forms": ["D", "D"], "atoms_that_move_A": [["As", 2.4]], "As_at_the_top": {"height_A": 2.04, "neighbours_A": {"Cu": [2.32, 2.33, 2.34, 2.35, 2.73, 2.73, 2.77, 2.77]}, "next_atom_beyond_those_A": 3.35, "Voronoi_volume_A3": 14.6, "Bader_charge_e": -0.26}, "top_over_its_two_ends_eV": {"r²SCAN": [0.61, 0.61]}, "top_over_the_lowest_form_eV": {"r²SCAN": 0.64}}, {"hop": 2, "between_forms": ["B", "D"], "atoms_that_move_A": [["Cu", 2.51]], "Cu_at_the_top": {"height_A": 3.11, "neighbours_A": {"Cu": [2.32, 2.36, 2.36, 2.69, 2.7, 2.79, 2.8], "As": [2.34]}, "next_atom_beyond_those_A": 3.26, "Voronoi_volume_A3": 14.6, "Bader_charge_e": 0.13}, "top_over_its_two_ends_eV": {"r²SCAN": [0.78, 0.76]}, "top_over_the_lowest_form_eV": {"r²SCAN": 0.79}}, {"hop": 3, "between_forms": ["D", "C"], "atoms_that_move_A": [["Cu", 2.52]], "Cu_at_the_top": {"height_A": 1.02, "neighbours_A": {"Cu": [2.32, 2.36, 2.37], "As": [2.34]}, "next_atom_beyond_those_A": 2.7, "Voronoi_volume_A3": 14.6, "Bader_charge_e": 0.12}, "top_over_its_two_ends_eV": {"r²SCAN": [0.77, 0.77]}, "top_over_the_lowest_form_eV": {"r²SCAN": 0.8}}], "lowest_route_along_[1-10]": {"hops_in_a_repeat": 6, "repeat_A": {"[1-10]": 1.26, "[11-2]": 2.19}, "highest_hop": 3, "migration_barrier_eV": {"r²SCAN": 0.8, "PBEsol": 0.82, "RPBE": 0.68}}, "lowest_route_along_[11-2]": {"hops_in_a_repeat": 6, "repeat_A": {"[1-10]": 1.26, "[11-2]": 2.19}, "highest_hop": 3, "migration_barrier_eV": {"r²SCAN": 0.8, "PBEsol": 0.82, "RPBE": 0.68}}}, {"defect": "As as an interstitial, or on a site beside an interstitial Cu atom", "not_calculated": "The learned potential put this defect's forms, and any routes that it found, over 1 eV above another's."}], "result": {"in the perfect crystal": {"carried_in_r²SCAN_by": "As in place of Cu, with one Cu vacancy", "activation_energy_eV": {"r²SCAN": 1.64, "PBEsol": 1.78, "RPBE": 1.43}}, "along [1-10]": {"carried_in_r²SCAN_by": "As in place of Cu, with one Cu vacancy", "activation_energy_eV": {"r²SCAN": 1.64, "PBEsol": 1.78, "RPBE": 1.42}}, "along [11-2]": {"carried_in_r²SCAN_by": "As in place of Cu, with one Cu vacancy", "activation_energy_eV": {"r²SCAN": 1.64, "PBEsol": 1.78, "RPBE": 1.42}}, "segregation_energy_eV_negative_if_bound": {"r²SCAN": -0.02, "PBEsol": -0.02, "RPBE": -0.01}, "easiest_top_over_the_lowest_state_in_the_perfect_crystal_eV": {"r²SCAN": 1.62, "PBEsol": 1.76, "RPBE": 1.41}, "easiest_direction_less_the_perfect_crystal_eV": {"r²SCAN": 0.0, "PBEsol": 0.0, "RPBE": -0.01}, "with_the_segregation_energy_counted": {"about": "That difference plus the segregation energy is the change in the activation energy of the flux of As, while it's dilute and in equilibrium with the perfect crystal. A strongly bound one soon fills its sites, and then gains less."}, "log10_rates": {"about": "The common logarithm of (kT/h) exp(−E/kT), per second, with that activation energy as E. The prefactor is assumed, and entropies and correlation are left out, so it may be off by a few powers of ten.", "at_100_C": {"easiest direction": {"r²SCAN": -9.3, "PBEsol": -11.2, "RPBE": -6.3, "spread": 4.9}, "perfect crystal": {"r²SCAN": -9.3, "PBEsol": -11.2, "RPBE": -6.4, "spread": 4.8}}, "at_400_C": {"easiest direction": {"r²SCAN": 0.9, "PBEsol": -0.2, "RPBE": 2.5, "spread": 2.7}, "perfect crystal": {"r²SCAN": 0.9, "PBEsol": -0.2, "RPBE": 2.4, "spread": 2.6}}}}, "structures": {"of": "As in place of Cu, with one Cu vacancy, at the boundary, relaxed in r²SCAN", "cell_A": [[7.5851, -4.3793, 0.0], [7.5851, 4.3793, 0.0], [0.0, 0.0, 24.7719]], "boundary_at_z_A": 12.39, "symbols": "Cu Cu Cu Cu Cu Cu Cu Cu Cu Cu Cu Cu Cu Cu Cu Cu Cu Cu Cu Cu Cu Cu Cu Cu Cu Cu Cu Cu Cu Cu Cu Cu Cu Cu Cu Cu Cu Cu Cu Cu Cu Cu Cu Cu Cu Cu Cu Cu Cu Cu Cu Cu Cu Cu Cu Cu Cu Cu Cu Cu Cu Cu Cu Cu Cu Cu Cu Cu Cu Cu Cu Cu Cu Cu Cu Cu Cu Cu Cu Cu Cu Cu Cu Cu Cu Cu Cu Cu Cu Cu Cu Cu Cu Cu Cu Cu Cu Cu Cu Cu Cu Cu Cu Cu Cu Cu Cu Cu Cu Cu Cu Cu Cu Cu Cu Cu Cu Cu Cu Cu Cu Cu Cu Cu Cu Cu Cu Cu Cu Cu Cu Cu Cu Cu Cu Cu Cu Cu Cu Cu Cu Cu As", "lowest_form_A": [[1.26, 0.0, 0.0], [3.79, -0.0, 0.0], [5.06, 2.19, 0.0], [5.06, -2.19, 0.0], [6.32, -0.0, 0.0], [7.58, 2.19, 0.0], [7.58, -2.19, 0.0], [8.85, 0.0, 0.0], [10.11, 2.19, 0.0], [10.11, -2.19, 0.0], [11.38, -0.0, 0.0], [13.91, -0.0, 0.0], [1.26, 1.46, 2.07], [2.53, 0.73, 4.13], [1.26, 0.0, 6.19], [1.26, 1.46, 8.25], [2.55, 0.74, 10.32], [2.55, 0.74, 14.45], [1.26, 1.46, 16.52], [1.26, 0.0, 18.58], [2.53, 0.73, 20.64], [1.26, 1.46, 22.71], [3.79, 1.46, 2.07], [5.05, 0.73, 4.13], [3.79, 0.0, 6.2], [3.79, 1.46, 8.27], [5.04, 0.73, 10.34], [5.04, 0.73, 14.44], [3.79, 1.46, 16.51], [3.79, 0.0, 18.58], [5.05, 0.73, 20.64], [3.79, 1.46, 22.7], [5.06, 3.65, 2.07], [6.32, 2.92, 4.13], [5.05, 2.19, 6.2], [5.05, 3.66, 8.25], [6.29, 2.91, 10.31], [5.03, 2.18, 12.39], [6.3, 2.92, 14.46], [5.05, 3.66, 16.52], [5.05, 2.19, 18.58], [6.32, 2.92, 20.64], [5.05, 3.65, 22.7], [5.06, -0.73, 2.07], [6.32, -1.46, 4.13], [5.05, -2.19, 6.2], [5.05, -0.72, 8.26], [6.31, -1.45, 10.32], [5.04, -2.17, 12.39], [6.31, -1.45, 14.46], [5.05, -0.72, 16.51], [5.05, -2.18, 18.58], [6.32, -1.46, 20.64], [5.05, -0.73, 22.7], [6.32, 1.46, 2.07], [7.58, 0.73, 4.13], [6.32, 0.0, 6.19], [6.31, 1.46, 8.25], [7.57, 0.73, 10.32], [6.27, 0.01, 12.39], [7.57, 0.73, 14.46], [6.31, 1.46, 16.52], [6.31, 0.0, 18.58], [7.58, 0.73, 20.64], [6.32, 1.46, 22.7], [7.58, 3.65, 2.07], [8.85, 2.92, 4.13], [7.58, 2.19, 6.19], [7.58, 3.65, 8.25], [8.84, 2.91, 10.3], [7.55, 2.17, 12.39], [8.84, 2.9, 14.47], [7.58, 3.65, 16.52], [7.58, 2.19, 18.58], [8.85, 2.92, 20.64], [7.58, 3.65, 22.7], [7.58, -0.73, 2.07], [8.85, -1.46, 4.13], [7.58, -2.19, 6.19], [7.58, -0.73, 8.25], [8.85, -1.44, 10.31], [7.55, -2.14, 12.39], [8.85, -1.44, 14.47], [7.58, -0.73, 16.52], [7.58, -2.19, 18.59], [8.85, -1.46, 20.64], [7.58, -0.73, 22.7], [8.85, 1.46, 2.07], [10.11, 0.73, 4.13], [8.85, 0.0, 6.19], [8.84, 1.46, 8.25], [10.11, 0.74, 10.32], [8.84, 0.02, 12.39], [10.11, 0.74, 14.46], [8.84, 1.46, 16.52], [8.84, 0.0, 18.58], [10.11, 0.73, 20.64], [8.85, 1.46, 22.71], [10.11, 3.65, 2.07], [11.37, 2.92, 4.13], [10.11, 2.19, 6.2], [10.11, 3.65, 8.26], [11.38, 2.93, 10.32], [10.13, 2.19, 12.39], [11.39, 2.92, 14.45], [10.11, 3.65, 16.51], [10.1, 2.19, 18.58], [11.37, 2.92, 20.64], [10.11, 3.65, 22.7], [10.11, -0.73, 2.07], [11.38, -1.46, 4.13], [10.11, -2.19, 6.19], [10.11, -0.72, 8.25], [11.37, -1.45, 10.32], [10.12, -2.16, 12.39], [11.37, -1.45, 14.46], [10.11, -0.72, 16.52], [10.11, -2.19, 18.58], [11.37, -1.46, 20.64], [10.11, -0.73, 22.7], [11.38, 1.46, 2.07], [12.64, 0.73, 4.13], [11.37, 0.0, 6.19], [11.37, 1.46, 8.25], [12.63, 0.74, 10.32], [11.38, 0.01, 12.39], [12.63, 0.74, 14.46], [11.37, 1.46, 16.52], [11.37, 0.0, 18.58], [12.64, 0.73, 20.64], [11.37, 1.46, 22.71], [13.9, 1.46, 2.07], [15.17, 0.73, 4.12], [13.9, 0.0, 6.19], [13.9, 1.46, 8.25], [15.15, 0.74, 10.3], [13.9, 0.01, 12.39], [15.15, 0.74, 14.48], [13.9, 1.46, 16.52], [13.9, 0.0, 18.59], [15.17, 0.73, 20.65], [13.9, 1.46, 22.7], [1.33, 0.02, 12.39]], "top_of_the_easiest_route_A": [[1.26, 0.0, 0.0], [3.79, 0.0, 0.0], [5.06, 2.19, 0.0], [5.06, -2.19, 0.0], [6.32, 0.0, 0.0], [7.58, 2.19, 0.0], [7.58, -2.19, 0.0], [8.85, 0.0, 0.0], [10.11, 2.19, 0.0], [10.11, -2.19, 0.0], [11.38, 0.0, 0.0], [13.91, 0.0, 0.0], [1.25, 1.45, 2.06], [2.51, 0.72, 4.12], [1.22, -0.02, 6.17], [1.2, 1.46, 8.21], [1.29, 0.02, 12.41], [2.57, 0.76, 14.44], [1.3, 1.49, 16.52], [1.29, 0.02, 18.59], [2.54, 0.75, 20.64], [1.27, 1.47, 22.71], [3.78, 1.45, 2.07], [5.04, 0.72, 4.14], [3.76, -0.02, 6.19], [3.77, 1.44, 8.25], [4.46, 0.36, 11.37], [5.07, 0.76, 14.41], [3.82, 1.49, 16.51], [3.82, 0.02, 18.58], [5.07, 0.75, 20.64], [3.8, 1.47, 22.7], [5.05, 3.64, 2.07], [6.3, 2.91, 4.14], [5.03, 2.17, 6.21], [5.02, 3.63, 8.27], [6.28, 2.89, 10.35], [5.14, 2.33, 12.48], [6.37, 2.97, 14.5], [5.08, 3.69, 16.53], [5.07, 2.21, 18.58], [6.33, 2.93, 20.65], [5.06, 3.66, 22.71], [5.05, -0.73, 2.07], [6.3, -1.46, 4.13], [5.02, -2.2, 6.19], [5.02, -0.74, 8.26], [6.24, -1.4, 10.34], [5.05, -2.07, 12.38], [6.35, -1.43, 14.48], [5.08, -0.7, 16.51], [5.08, -2.16, 18.58], [6.33, -1.44, 20.64], [5.06, -0.72, 22.7], [6.31, 1.46, 2.07], [7.56, 0.72, 4.14], [6.29, -0.01, 6.21], [6.27, 1.43, 8.3], [7.52, 0.73, 10.35], [6.46, 0.03, 12.48], [7.63, 0.77, 14.5], [6.34, 1.48, 16.52], [6.34, 0.02, 18.58], [7.6, 0.75, 20.65], [6.33, 1.47, 22.71], [7.57, 3.64, 2.07], [8.82, 2.91, 4.12], [7.55, 2.17, 6.2], [7.52, 3.62, 8.25], [8.79, 2.87, 10.32], [7.62, 2.23, 12.42], [8.89, 2.96, 14.46], [7.62, 3.68, 16.54], [7.6, 2.21, 18.59], [8.86, 2.93, 20.65], [7.59, 3.66, 22.71], [7.57, -0.74, 2.07], [8.83, -1.47, 4.12], [7.55, -2.2, 6.19], [7.54, -0.74, 8.27], [8.78, -1.43, 10.32], [7.61, -2.15, 12.41], [8.89, -1.43, 14.46], [7.62, -0.71, 16.53], [7.61, -2.17, 18.59], [8.86, -1.44, 20.65], [7.59, -0.72, 22.71], [8.84, 1.45, 2.07], [10.09, 0.71, 4.12], [8.82, -0.02, 6.19], [8.8, 1.43, 8.26], [10.08, 0.68, 10.31], [8.91, 0.02, 12.4], [10.15, 0.78, 14.47], [8.88, 1.49, 16.54], [8.87, 0.02, 18.59], [10.13, 0.75, 20.65], [8.86, 1.47, 22.71], [10.1, 3.64, 2.06], [11.35, 2.91, 4.12], [10.07, 2.16, 6.17], [10.06, 3.6, 8.2], [11.31, 2.79, 10.24], [10.14, 2.23, 12.39], [11.4, 2.98, 14.43], [10.14, 3.68, 16.52], [10.13, 2.22, 18.58], [11.39, 2.94, 20.64], [10.12, 3.66, 22.7], [10.1, -0.74, 2.06], [11.36, -1.48, 4.13], [10.08, -2.21, 6.18], [10.09, -0.75, 8.24], [11.39, -1.5, 10.34], [10.18, -2.18, 12.42], [11.4, -1.42, 14.48], [10.14, -0.7, 16.53], [10.14, -2.17, 18.58], [11.39, -1.44, 20.64], [10.12, -0.72, 22.71], [11.37, 1.45, 2.06], [12.62, 0.72, 4.12], [11.35, -0.02, 6.18], [11.34, 1.42, 8.22], [12.62, 0.71, 10.32], [11.4, 0.06, 12.39], [12.67, 0.78, 14.45], [11.41, 1.5, 16.52], [11.4, 0.03, 18.58], [12.65, 0.75, 20.65], [11.38, 1.47, 22.71], [13.89, 1.46, 2.06], [15.15, 0.72, 4.12], [13.87, -0.0, 6.19], [13.86, 1.46, 8.26], [15.1, 0.75, 10.32], [13.93, 0.08, 12.4], [15.22, 0.76, 14.46], [13.94, 1.48, 16.52], [13.92, 0.02, 18.59], [15.18, 0.74, 20.65], [13.91, 1.47, 22.7], [2.42, 0.7, 10.26]]}, "run_times": ["search for forms and paths on the learned potential PET-MAD, 11 runs (107 to 144 atoms): 2 to 4,017 s each on 8 vCPUs (AMD EPYC, Intel Xeon).", "search for forms and paths on the learned potential PET-MAD, 2 runs (143 to 145 atoms): 255 to 5,753 s each on 16 vCPUs (Intel Xeon).", "force constants on the learned potential PET-MAD, from which DFT's optimiser starts, 8 runs (143 to 144 atoms): 46 to 100 s each on 8 vCPUs (AMD EPYC, Intel Xeon).", "r²SCAN relaxations of forms, paths and saddles in the DFT code, 9 runs (143 to 144 atoms): 11 to 84 s each on one H100.", "r²SCAN single point, with a search for lower electronic states, in the DFT code, 10 runs (143 to 144 atoms): 49 to 56 s each on one H100.", "PBEsol stresses of the perfect crystal, for its lattice, in the DFT code (1 atoms): 4 s on 16 vCPUs (AMD EPYC).", "PBEsol single point, with a search for lower electronic states, in the DFT code, 6 runs (143 to 144 atoms): 25 to 30 s each on one H100.", "RPBE stresses of the perfect crystal, for its lattice, in the DFT code (1 atoms): 5 s on 16 vCPUs (AMD EPYC).", "RPBE single point, with a search for lower electronic states, in the DFT code, 6 runs (143 to 144 atoms): 26 to 29 s each on one H100.", "r²SCAN single point, with a search for lower electronic states, in the DFT code, 2 runs (108 to 144 atoms): 371 to 880 s each on 16 vCPUs (AMD EPYC).", "PBEsol single point, with a search for lower electronic states, in the DFT code (144 atoms): 567 s on 16 vCPUs (AMD EPYC).", "RPBE single point, with a search for lower electronic states, in the DFT code (144 atoms): 441 s on 16 vCPUs (AMD EPYC).", "r²SCAN relaxations of forms, paths and saddles in the DFT code, 4 runs (107 to 108 atoms): 166 to 436 s each on 8 vCPUs (AMD EPYC, Intel Xeon).", "r²SCAN single point, with a search for lower electronic states, in the DFT code, 4 runs (107 to 108 atoms): 34 to 37 s each on one H200.", "PBEsol single point, with a search for lower electronic states, in the DFT code, 4 runs (107 to 108 atoms): 311 to 528 s each on 8 vCPUs (AMD EPYC).", "RPBE single point, with a search for lower electronic states, in the DFT code, 4 runs (107 to 108 atoms): 339 to 693 s each on 8 vCPUs (AMD EPYC)."]}